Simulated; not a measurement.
{"formula": "SrCa3O4", "space_group": "Pm-3m", "property": "point defect", "of": {"defect": "interstitial O"}, "method": {"name": "HSE06 supercell at one k-point, with the atoms held where r²SCAN left them after a search in PBEsol, and corrected for its size", "program": "VASP 6.6.1, with our DFT code for the band gap and the permittivities, and pydefect 0.10.1 for the correction"}, "notes": ["Charges from 0 to −2 were calculated, in a supercell of 64 atoms whose images lie 9.8 Å apart. There, at one mean-value k-point, away from Γ, VASP relaxed seven defect structures with PBEsol, and then, with r²SCAN, the best at each charge that the defect held. A relaxation stops, often at its first step in the second functional, once it is predicted to gain under 4 meV more in the first or 8 meV in the second, and that gain is counted. One that runs out of steps may have up to 50 meV left. The size correction (after Kumagai and Oba) uses a static permittivity of 18.2.", "Only its likeliest places were calculated, so a lower one may have been missed. Only the nearest neighbours are listed, so longer bonds may be left out.", "The remaining notes are on the crystal's structure and ground state.", "The gap in r²SCAN is typically 20 to 30% too narrow, by our tests."], "caution": "Some of these results are doubtful; see the notes after them.", "structure": {"cell": {"a": 4.901}, "sites": [["Sr", "1a", 0, 0, 0], ["Ca", "3c", 0, 0.5, 0.5], ["O", "1b", 0.5, 0.5, 0.5], ["O", "3d", 0.5, 0, 0]], "relaxed_in": "r²SCAN", "starting_structure": "a calculated one from the Materials Project"}, "values": {"host_band_gap_eV": 5.03, "stable_charges": [0, -2], "further_charges_may_be_stable": true, "transition_levels": [{"charges": "0/-2", "above_valence_band_eV": 3.04, "below_conduction_band_eV": 1.98}]}, "ground_state": {"method": "r²SCAN", "program": "our DFT code", "energy_above_hull_meV_per_atom": 45, "magnetic_order": "none"}, "notes_on_the_results": {"notes": ["VASP then ran HSE06 on three of the defect's structures and on the perfect cell, with the atoms held. Those are the states that were stable in r²SCAN or might become so, and the hybrid hasn't tested any other charge. The valence-band top is the perfect cell's highest level, moved by r²SCAN's step from its k-point to the true top, and the gap of 5.0 eV is HSE06's by our DFT code.", "As the Fermi level rises through the gap, the defect's charge goes from 0 to −2. (0/−2) lies 3.04 eV above the valence-band top and 1.98 eV below the conduction-band bottom. It takes more than one electron at once (negative U), and there the charge −1 lies 0.19 eV higher. No positive state was found to be stable in the gap.", "Counting from the valence-band top, the study from r²SCAN's energies, in the same gap, has (0/−2) at 2.89 eV.", "At a charge of −2, it has 3 Ca at 2.09 Å, 1 Sr at 2.36 Å and 1 O at 2.52 Å, and one O atom has moved 0.8 Å away from it. At a charge of 0, it has 1 O at 1.48 Å, and one O atom has moved 0.7 Å away from it.", "At a charge of 0, HSE06 leaves a force of 1.2 eV/Å, net of any in the perfect cell, on an atom, so that state might gain up to some tenths of an eV by relaxing.", "No run was made at a positive charge, since the search stops where PBEsol shows no level of the defect's own for more holes, so such a state isn't ruled out.", "HSE06 often makes so wide a gap too narrow, by a few tenths of an eV or, in the widest, by over 2 eV, so levels may lie further from one edge or both than is given, and one just inside the true gap may be missed."], "on_the_method": {"known_error": "This sort of defect wasn't checked systematically, but donors' levels deeper than 0.1 eV were 0.3 eV from measured ones on average, and anion vacancies' 0.5 eV."}}, "run_times": {"this_property": ["Our DFT code, r²SCAN single point (8 atoms, 5×5×5 k-mesh): 4 s on 4 vCPUs (Intel Xeon 6975P-C).", "Our DFT code, HSE06 single point (8 atoms, 54 k-points): 6 s on 16 vCPUs (Intel Xeon).", "Our DFT code, r²SCAN single point with band energies (8 atoms, 256 k-points, bands at 4 k-points): 6 s on 4 vCPUs (Intel Xeon 6975P-C).", "Our DFT code, r²SCAN DFPT Γ-point phonons, permittivity and Born charges with their ground state (8 atoms, 5×5×5 k-mesh, further k-points of its own for the field's response): 37 s on 4 vCPUs (Intel Xeon Platinum 8375C).", "pydefect, finite-size charge corrections, 7 runs: 2 to 3 s each on 4 vCPUs (AMD EPYC), summing to 18 s.", "Its runs, timed or not, include those on the perfect crystal, and the semilocal search for the defect's structures."]}}